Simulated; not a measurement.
{"formula": "Sr2InSbSe5", "space_group": "Cmc2_1", "property": "spontaneous polarisation and its reversal", "method": {"name": "r²SCAN+rVV10, by the Berry phase along a path from a relaxed non-polar structure, at 0 K", "program": "The DFT code, with our own scripts for that structure, the path, the branch and the barrier", "known_error": "In our tests on 22 ferroelectric phases, the polarisation at 0 K was typically 28% from the one measured at finite temperature and usually too high, by half or more in all five with barriers under 5 meV per atom. At worst it was 6.6 times the measured one in SrBi₂Ta₂O₉ and 3.5 times in Sn₂P₂S₆, or 1.9 and 2.3 times other published values, which we took up only after seeing those misses. No measurement tests the barrier or the field."}, "notes": ["The polarisation is the change from the reference, a non-polar structure halfway to the reversed crystal, on the one branch that the Berry phase follows over 6 points of a path from there to the crystal, which are interpolated and not relaxed. It is the charge that this route carries, and one that moves other atoms, or turns whole molecules, can give another size or the opposite sign.", "The reference was relaxed with its symmetry held, and is given with its own axes, origin and order of sites.", "The reference is the top of the path. Another route could be easier.", "The ideal field comes from the path's steepest slope of the energy against the polarisation, with the whole crystal turning over at once. Real crystals switch at far lower fields, by moving the walls between domains, if they don't break down first.", "The search went on to far references, which take a large shear, or a shift of over 1.2 Å for some atom or 0.56 Å as a root mean square.", "Of two far references that were found, DFT was given only the one that a learned potential, PET-OMat, chose after relaxing each itself. No value here is the potential's.", "References were sought only in the crystal's primitive cell. An antipolar order that needs a larger cell wasn't tried, and could lie far lower, even below the crystal.", "The values leave out spin–orbit coupling.", "The remaining notes are on the crystal's structure and ground state.", "Without spin–orbit coupling, a narrow gap in r²SCAN+rVV10 of a compound of Sb, Te, Hg or Tl can be too wide as well as too narrow."], "structure": {"cell": {"a": 4.192, "b": 18.493, "c": 12.849}, "sites": [["Sr", "4a", 0, 0.1113, 0], ["Sr", "4a", 0, 0.1285, 0.3738], ["In", "4a", 0, 0.4405, 0.2381], ["Sb", "4a", 0, 0.2181, 0.6616], ["Se", "4a", 0, 0.0445, 0.621], ["Se", "4a", 0, 0.2807, 0.0143], ["Se", "4a", 0, 0.3099, 0.3237], ["Se", "4a", 0, 0.3593, 0.6838], ["Se", "4a", 0, 0.4949, 0.9125]], "relaxed_in": "r²SCAN+rVV10", "starting_structure": "a calculated one from the Alexandria database"}, "values": {"spontaneous_polarisation_μC_per_cm2": 26.9, "switching_barrier_upper_bound_meV_per_atom": 111, "polar_well_depth_upper_bound_meV_per_atom": 111, "ideal_switching_field_upper_bound_MV_per_cm": 58.2, "its_components_along_the_axes_μC_per_cm2": {"c": 26.9}, "quanta_between_branches_μC_per_cm2": {"c": 41.3}, "shifts_along_the_polarisation_Å": {"Sr1": 0.38, "Sr2": 0.28, "In": 0.99, "Sb": 0.01, "Se1": -0.51, "Se2": 0.09, "Se3": 0.12, "Se4": 0.29, "Se5": 0.02}, "reference_band_gap_eV": 0.23, "reference_energy_above_the_crystal_meV_per_atom": 111, "reference_structure": {"space_group": "Cmcm", "cell": {"a": 4.418, "b": 18.463, "c": 12.187}, "sites": [["Sr", "8f", 0, 0.3942, 0.0591], ["In", "4c", 0, 0.0876, 0.25], ["Sb", "4c", 0, 0.7268, 0.25], ["Se", "4a", 0, 0, 0], ["Se", "4c", 0, 0.5186, 0.25], ["Se", "4c", 0, 0.8628, 0.25], ["Se", "8f", 0, 0.1981, 0.0965]]}}, "ground_state": {"method": "r²SCAN+rVV10", "program": "dft", "energy_above_hull_meV_per_atom": 7, "magnetic_order": "none"}, "notes_on_the_results": {"notes": ["The shifts of the crystal's sites run from the reference to the crystal, and are measured from the mean of the Se atoms. The largest shift in any direction is 1.12 Å, of In.", "The path has a gap at every point that was calculated.", "A far one, in space group C2/c, lies 201 meV per atom above the crystal. It gives no polarisation, since it has no gap, or one under 0.15 eV, in r²SCAN+rVV10 (whose gaps are usually too narrow)."]}, "run_times": {"this_property": ["r²SCAN+rVV10 relaxation, 4 runs (18 atoms): from 25 s (20 k-points, 11 steps) to 31 s (20 k-points, 12 steps) on 16 vCPUs (AMD EPYC), summing to 1.9 min.", "r²SCAN+rVV10 single point, 2 runs (18 atoms): 14 s (80 k-points) and 32 s (192 k-points) on 16 vCPUs (AMD EPYC).", "r²SCAN+rVV10 single point with band energies, 2 runs (18 atoms, 80 k-points): 13 s (bands at 11 k-points) and 28 s (bands at 86 k-points) on 16 vCPUs (AMD EPYC).", "r²SCAN+rVV10 single point with Berry-phase polarisation, 6 runs (18 atoms, 72 k-points): 14 to 19 s each on 16 vCPUs (AMD EPYC), summing to 1.7 min.", "The learned potential PET-OMat, screening of polarisation-switching paths (18 atoms, 2 paths): 13 s on 4 vCPUs (Intel Xeon).", "Together these used 81 vCPU-minutes."]}}